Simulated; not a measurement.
{"formula": "HfFeIn5", "space_group": "P4/mmm", "property": "altermagnetism and spin splitting", "method": {"name": "r²SCAN", "program": "dft", "known_error": "Its classing of a given order agreed with a second analysis for all 137 antiferromagnets in our tests, so it is as sure as the calculated order and structure."}, "notes": ["In the calculated order, spins are opposed in all of the Fe–Fe pairs at 4.50 Å and in none at 6.37 Å. The real crystal's pattern can be another.", "The values leave out spin–orbit coupling.", "The remaining notes are on the crystal's structure and ground state.", "r²SCAN puts the magnetic metals Cr, Fe and Co too low in energy beside many of their compounds, so one that has been made can seem unstable, most of all where that element is among its competing phases.", "r²SCAN can give a metal moments that are too large, or that the real one lacks, and can choose the wrong order."], "values": {"is_altermagnet": false, "largest_spin_moment_within_a_sphere_μB": 2.45}, "structure": {"cell": {"a": 4.501, "c": 7.375}, "sites": [["Hf", "1a", 0, 0, 0], ["Fe", "1b", 0, 0, 0.5], ["In", "1c", 0.5, 0.5, 0], ["In", "4i", 0, 0.5, 0.2971]], "relaxed_in": "r²SCAN", "starting_structure": "a guess, made by putting other elements into a known structure and scaling its cell"}, "ground_state": {"method": "r²SCAN", "program": "dft", "energy_above_hull_meV_per_atom": 100, "magnetic_order": "antiferromagnetic"}, "notes_on_the_results": {"notes": ["It isn't an altermagnet, since a translation takes one spin's atoms to the other's, which makes the two spins' bands the same at every k-point. None of the orders that were searched is one."]}}